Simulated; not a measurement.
{"material": "rutile TiO₂, stress-free", "wanted": "its energy against competing phases", "series": ["rutile MO₂, stress-free: M changes"], "method": "Plane-wave PAW DFT in VASP 6.6.1 (a patched build, r10), at 0 K and without spin, in a neutral periodic cell, Ti₈O₁₆. It has a cutoff of 600 eV, mostly the GW potentials, a correction for Pulay stress, and 16 k-points, moved a quarter of a step off Γ. The learned potential PET-MAD searched for distortions from 34 shaken starts, and PBEsol relaxed its lowest minimum. Each functional relaxed the atoms and the lattice itself, and went on downhill wherever a vibration at Γ was unstable, alone or with a strain, whose stiffness was taken from the learned potential. So only distortions with this cell's period were tried. Each other phase has its own search and relaxations, in a cell and on a k-mesh of its own. The brookite, α-PbO₂-type and baddeleyite-type cells had no test of their vibrations in DFT. HSE06's energies are for the r²SCAN+rVV10 structures, as PBEsol's on a fine k-mesh plus the hybrid's change from it on a coarse one.", "definitions": "A formula unit is that of the undoped host, TiO₂, with its share of any added or missing atoms. Energies have no zero-point or thermal part, and no surfaces. A cell's framework is the bonds of the cations on Ti's sites, up to 1.3 times each one's mean length. The cell counts as its phase while it keeps most of the ideal framework's bonds, gains few others, and keeps roughly its shape, so it may be tilted, distorted, or rebuilt around a dopant. Coordinations are Hoppe's effective ones.", "known_errors": ["Against measurements, where the first method is judged by marks that were set beforehand.", "The enthalpy from undoped rutile to anatase, brookite and α-PbO₂-type TiO₂, in r²SCAN+rVV10, PBEsol, the LDA and HSE06: 3 changes are off by 169%, 287%, 240% and 305% of their mean size (mark 50%); the sign is right in 0, 0, 0 and 0 of 3 (mark 100%). That misses.", "Every method here puts undoped anatase, brookite and α-PbO₂-type TiO₂ below rutile, though all three are measured to lie above it.", "In four cases, finer k-meshes moved these energies by up to 1.5 meV per formula unit (6% of that difference), and HSE06's by up to 4 meV (1% of that one).", "The learned potential slightly favours polar forms. Of the first 135 cells that were searched again from another seed, two ended lower, by 1 and 4 meV per formula unit. "], "doubts": ["Some of these results are doubtful; see the notes after them."], "the anatase phase's energy over the rutile one's, in meV per formula unit": {"r²SCAN+rVV10": -4.3, "PBEsol": -62.8, "LDA": -34.6, "HSE06": -91.3, "methods_agree_on_the_sign": "yes"}, "the brookite phase's energy over the rutile one's, in meV per formula unit": {"r²SCAN+rVV10": -15.7, "PBEsol": -41.3, "LDA": -31.4, "HSE06": -40.8, "methods_agree_on_the_sign": "yes"}, "the α-PbO₂-type phase's energy over the rutile one's, in meV per formula unit": {"r²SCAN+rVV10": -26.6, "PBEsol": -22.4, "LDA": -28.5, "HSE06": -6.2, "methods_agree_on_the_sign": "yes"}, "the baddeleyite-type phase's energy over the rutile one's, in meV per formula unit": {"r²SCAN+rVV10": 54.9, "PBEsol": 13.9, "LDA": -42.7, "HSE06": 126.3, "methods_agree_on_the_sign": "no"}, "each_phase_in_r²SCAN+rVV10": {"rutile": {"space_group": "P4_2/mnm", "a_b_c_A": [4.584, 4.584, 2.951], "volume_per_formula_unit_A3": 31.0, "mean_bond_A_and_coordination": {"Ti": [1.954, 6.0]}, "framework's_bonds": {"ideal": 48, "lost": 0, "new": 0}, "largest_shift_from_an_ideal_site_A": 0.0, "HSE06_gap_eV": 3.4}, "anatase": {"space_group": "I4_1/amd", "a_b_c_A": [3.775, 3.775, 9.528], "volume_per_formula_unit_A3": 33.94, "mean_bond_A_and_coordination": {"Ti": [1.945, 6.0]}, "framework's_bonds": {"ideal": 48, "lost": 0, "new": 0}, "largest_shift_from_an_ideal_site_A": 0.0, "HSE06_gap_eV": 3.69}, "brookite": {"space_group": "Pbca", "a_b_c_A": [9.166, 5.441, 5.124], "volume_per_formula_unit_A3": 31.94, "mean_bond_A_and_coordination": {"Ti": [1.943, 5.8]}, "framework's_bonds": {"ideal": 48, "lost": 0, "new": 0}, "largest_shift_from_an_ideal_site_A": 0.02, "HSE06_gap_eV": 3.88}, "α-PbO₂-type": {"space_group": "Pbcn", "a_b_c_A": [4.533, 5.498, 4.885], "volume_per_formula_unit_A3": 30.44, "mean_bond_A_and_coordination": {"Ti": [1.941, 5.6]}, "framework's_bonds": {"ideal": 24, "lost": 0, "new": 0}, "largest_shift_from_an_ideal_site_A": 0.03, "HSE06_gap_eV": 4.23}, "baddeleyite-type": {"space_group": "P2_1/c", "a_b_c_A": [4.784, 4.86, 5.015], "volume_per_formula_unit_A3": 28.73, "mean_bond_A_and_coordination": {"Ti": [1.991, 6.5]}, "framework's_bonds": {"ideal": 28, "lost": 0, "new": 0}, "largest_shift_from_an_ideal_site_A": 0.03, "HSE06_gap_eV": 3.82}}, "notes_on_the_results": {"doubts": ["From some starts the learned potential relaxed the baddeleyite-type cell into another structure, which it put about 88 meV per formula unit lower, so that cell is probably only metastable."]}, "run_times": ["a search with the learned potential PET-MAD, 5 runs (12 to 24 atoms): 31 to 65 s each on 16 vCPUs (AMD EPYC).", "PBEsol permittivity and Born charges by perturbation theory in Quantum ESPRESSO (24 atoms): 2,481 s on 16 vCPUs (AMD EPYC).", "PBEsol forces on displaced atoms in Quantum ESPRESSO, 3 runs (24 atoms): 503 to 841 s each on 16 vCPUs (AMD EPYC).", "a relaxation with the learned potential PET-MAD (12 atoms): 36 s on 8 vCPUs (Intel Xeon)."]}